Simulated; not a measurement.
{"formula": "Sb6O5F8", "space_group": "P1", "property": "relaxed structure and formation energy", "method": {"name": "r²SCAN+rVV10", "program": "our DFT code", "known_error": "On crystals of molecules or chains in our tests, it missed measured formation enthalpies by 0.07 eV per atom and volumes by 3% on average; but in 131 F-rich crystals, r²SCAN+rVV10, mostly without a U, made every volume smaller than the measured one, by 6% on average. Its competing phases and elements may have used one too. Put on one zero, their energies agreed within 0.13 meV per atom in nine of ten, but about one magnetic run in fifty ended in another state."}, "notes": ["DFT took every step of the relaxation. No distortion of lower symmetry was looked for, except any that an order of spins or orbitals brings, so the crystal may be unstable against one.", "The values with spin–orbit coupling rest on a further run, with no atom moved. All the others leave it out. In our tests on six compounds, our DFT code and VASP differed by 0.01 eV per atom on average in the coupling's effect on the formation energy.", "The hull is built from a list of measured and predicted phases of these elements, in the same method. Most of those were relaxed by a learned potential and then loosely by DFT, which in a few left the potential's cell as it was.", "A label such as Sb1 counts that element's sites, in the structure's order.", "The formation energy is relative to rhombohedral Sb, O₂ molecules and F₂ molecules.", "The gap in r²SCAN+rVV10 is typically 20 to 30% too narrow, by our tests."], "caution": "Some of these results are doubtful; see the notes after them.", "values": {"formation_energy_eV_per_atom": -2.011, "energy_above_hull_meV_per_atom": 56, "cohesive_energy_eV_per_atom": 4.02, "band_gap_eV": 3.55, "gap_is_direct": false, "least_direct_gap_eV": 3.62, "density_g_per_cm3": 4.98, "volume_Å3_per_atom": 16.9, "magnetic_order": "none", "formation_energy_with_spin_orbit_eV_per_atom": -1.999, "band_gap_with_spin_orbit_eV": 3.52, "least_direct_gap_with_spin_orbit_eV": 3.6, "dimensions_of_bonding": 1, "is_polar": true, "nearest_neighbours_Å": {"Sb–F": 1.93, "Sb–O": 1.94}, "neighbours": {"Sb1": "4 O (2 at 1.96 to 1.98 and 2 at 2.77 to 2.84 Å) and 1 F at 2.01 Å [SbO₂F trigonal pyramid]", "Sb2": "1 F at 1.94 Å and 3 O (1 at 2.08, 1 at 2.17 and 1 at 2.23 Å) [SbFO₃, all to one side, with angles of 71 to 142°]", "Sb3": "2 O at 1.94 and 1.97 Å and 1 F at 1.99 Å [SbO₂F trigonal pyramid]", "Sb4": "4 O at 1.98 to 2.20 Å [SbO₄, all to one side, with angles of 73 to 145°]", "Sb5": "5 F (4 at 1.93 to 2.22 and 1 at 2.66 Å) [1 more F at 3.01 Å]", "Sb6": "2 F at 1.95 and 1.99 Å and 1 O at 1.95 Å [SbF₂O trigonal pyramid]", "O1": "4 Sb (3 at 2.08 to 2.20 and 1 at 2.77 Å)", "O2 and O3": "2 Sb at 1.94 to 1.97 Å (137 to 139° apart)", "O4": "3 Sb (1 at 1.98, 1 at 2.17 and 1 at 2.23 Å)", "O5": "4 Sb (2 at 1.98 to 2.01 and 2 at 2.84 to 2.90 Å, the nearest two 120° apart)", "F1, F2, F4, F6, F7 and F8": "1 Sb at 1.93 to 2.01 Å", "F3": "2 Sb at 2.07 and 2.22 Å (152° apart)", "F5": "2 Sb at 1.99 and 2.66 Å (145° apart)"}, "shortest_distances_of_other_pairs_Å": {"Sb–Sb": 3.33}, "lowest_mixture_of_other_formulas": [{"formula": "Sb3O2F5", "space_group": "P2/c", "share_of_atoms": 0.526, "formation_energy_eV_per_atom": -2.178, "structure_is_from": "the Materials Project"}, {"formula": "SbOF", "space_group": "Pnma", "share_of_atoms": 0.474, "formation_energy_eV_per_atom": -1.944, "structure_is_from": "the Materials Project"}], "energy_above_that_mixture_meV_per_atom": 56, "lower_form_from_a_second_start": {"space_group": "P1", "cell": {"a": 4.194, "b": 5.913, "c": 12.966, "alpha": 88.57, "beta": 86.89, "gamma": 86.99}, "sites": [["Sb", "1a", 0, 0, 0], ["Sb", "1a", -0.1815, 0.9365, 0.3233], ["Sb", "1a", 0.3893, 0.4158, 0.845], ["Sb", "1a", 0.4664, 0.3085, 0.1441], ["Sb", "1a", 0.5543, 0.4671, 0.5198], ["Sb", "1a", 0.8725, 1.0017, 0.7119], ["O", "1a", -0.0037, 0.2237, 0.1137], ["O", "1a", 0.0333, 0.209, 0.8782], ["O", "1a", 0.5433, 0.253, 0.7222], ["O", "1a", 0.4853, 0.0277, 0.2278], ["O", "1a", 0.5209, 0.1222, 0.0137], ["F", "1a", -0.0898, 0.6623, 0.2454], ["F", "1a", 0.0812, 0.5702, 0.7525], ["F", "1a", -0.0424, 0.599, 0.4734], ["F", "1a", 0.466, 0.7881, 0.4055], ["F", "1a", 0.5827, 0.8234, 0.6343], ["F", "1a", 0.521, 0.3263, 0.3861], ["F", "1a", 0.6382, 0.8704, 0.8365], ["F", "1a", 0.8689, 0.1973, 0.5421]]}}, "structure": {"cell": {"a": 4.159, "b": 5.947, "c": 13.111, "alpha": 83.32, "beta": 86.01, "gamma": 87.27}, "sites": [["Sb", "1a", 0, 0, 0], ["Sb", "1a", 0.0395, 1.0532, 0.2966], ["Sb", "1a", 0.4581, 0.4065, 0.8203], ["Sb", "1a", 0.5528, 0.3713, 0.142], ["Sb", "1a", 0.5599, 0.5384, 0.4972], ["Sb", "1a", 0.9662, 0.9947, 0.6958], ["O", "1a", 0.0618, 0.2623, 0.1582], ["O", "1a", 0.1014, 0.2141, 0.8782], ["O", "1a", 0.5921, 0.195, 0.722], ["O", "1a", 0.5546, 0.0978, 0.2433], ["O", "1a", 0.6017, 0.1884, 0.0221], ["F", "1a", 0.0708, 0.7775, 0.2305], ["F", "1a", 0.1358, 0.5195, 0.719], ["F", "1a", 0.0448, 0.5969, 0.4645], ["F", "1a", 0.5324, 0.8489, 0.4355], ["F", "1a", 0.6546, 0.8001, 0.6428], ["F", "1a", 0.588, 0.4421, 0.3608], ["F", "1a", 0.745, 0.8418, 0.9067], ["F", "1a", 1.0288, 0.1523, 0.5576]], "relaxed_in": "r²SCAN+rVV10", "before_relaxation": {"source": "a calculated one from the Alexandria database", "space_group": "P1", "cell": {"a": 4.267, "b": 6.563, "c": 13.48, "alpha": 89.53, "beta": 85.64, "gamma": 84.24}, "sites": [["Sb", "1a", 0, 0, 0], ["Sb", "1a", 0.0319, 0.9448, 0.2942], ["Sb", "1a", 0.4233, 0.373, 0.8469], ["Sb", "1a", 0.5226, 0.2774, 0.1842], ["Sb", "1a", 0.6863, 0.4771, 0.5137], ["Sb", "1a", 0.9332, 0.9793, 0.7064], ["O", "1a", 0.0524, 0.1736, 0.1868], ["O", "1a", 0.07, 0.2095, 0.8943], ["O", "1a", 0.5598, 0.1791, 0.7369], ["O", "1a", 0.5614, 0.007, 0.2552], ["O", "1a", 0.5915, 0.1622, 0.044], ["F", "1a", 0.0895, 0.7238, 0.1929], ["F", "1a", 0.1234, 0.517, 0.7572], ["F", "1a", 0.1652, 0.5041, 0.4879], ["F", "1a", 0.647, 0.7159, 0.4258], ["F", "1a", 0.6513, 0.7957, 0.6469], ["F", "1a", 0.7332, 0.3047, 0.3936], ["F", "1a", 0.7478, 0.8634, 0.9009], ["F", "1a", 0.9958, 0.1137, 0.575]]}}, "notes_on_the_results": {"notes": ["The crystal's relaxation moved far from the starting structure.", "Through its 0 to 4 O and 0 to 5 F, each Sb shares edges with 0 to 4 Sb, and corners with 2 to 4 Sb (Sb–O/F–Sb 109 to 152°).", "The strongest bonds, judged by their lengths, form chains, and the shortest contact between those is Sb–F at 2.66 Å.", "Started from a learned potential's guess instead, DFT relaxes the crystal into another form, with space group P1 and 16.87 Å³ per atom, which is 11 meV per atom lower.", "Neighbours in that form: Sb1 has 4 O (3 at 1.98 to 2.10 and 1 at 2.35 Å) and 1 F at 2.82 Å. Sb2 has 4 F (2 at 1.94 to 2.00 and 2 at 2.69 to 2.81 Å) and 1 O at 1.96 Å [SbF₂O trigonal pyramid; 1 more F at 3.05 Å]. Sb3 has 3 O (1 at 1.94, 1 at 2.00 and 1 at 2.82 Å) and 1 F at 1.98 Å [SbO₂F trigonal pyramid; 1 more O at 2.95 Å]. Sb4 has 4 O at 1.96 to 2.27 Å [SbO₄, all to one side, with angles of 72 to 146°]. Sb5 has 6 F (3 at 1.96 to 2.04 and 3 at 2.40 to 2.68 Å). Sb6 has 2 O at 1.98 and 2.64 Å and 4 F (2 at 1.98 to 2.01 and 2 at 2.46 to 2.70 Å) [SbOF₂ trigonal pyramid; 1 more F at 3.22 Å]. O1 has 3 Sb (1 at 2.00, 1 at 2.12 and 1 at 2.27 Å). O2 has 3 Sb (1 at 1.98, 1 at 2.00 and 1 at 2.64 Å, the nearest two 126° apart). O3 and O4 have 2 Sb at 1.94 to 1.98 Å (126 to 128° apart). O5 has 4 Sb (2 at 2.04 to 2.10, 1 at 2.35 and 1 at 2.82 Å, the nearest two 107° apart). F1 has 1 Sb at 1.94 Å. F2, F5, F6 and F8 have 2 Sb (1 at 1.96 to 2.04 and 1 at 2.46 to 2.70 Å) (120 to 144° apart). F3 has 3 Sb (1 at 1.96, 1 at 2.68 and 1 at 2.81 Å). F4 has 2 Sb at 2.00 and 2.40 Å (123° apart). F7 has 2 Sb at 2.01 and 2.82 Å (103° apart). The shortest Sb–Sb distance is 3.33 Å.", "In that form the strongest bonds, judged by their lengths, form layers, and the shortest contact between those is Sb–F at 2.62 Å.", "The other values and the later notes are of the crystal, and not of that form.", "Another structure of this formula, one from the Materials Project in space group P2_1/c, lies 21 meV per atom below the crystal. That structure has a formation energy of −2.032 eV per atom and 16.1 Å³ per atom, and is listed with 76 atoms in its primitive cell. On its own mesh of k-points, that structure's gap is 3.6 eV in r²SCAN+rVV10.", "No moments survive from a start with parallel spins.", "The band gap is indirect, from Γ to the zone-boundary point k = (0, 0.5, 0). The least direct gap lies at Γ. Here k is in the reciprocal axes of the conventional cell."]}, "run_times": {"relaxation_and_ground_state": ["The learned potential PET-MAD, first guess at the structure, which DFT may not use (19 atoms): 17 s on 4 vCPUs (AMD EPYC).", "Our DFT code, r²SCAN+rVV10 single point, 2 runs (19 atoms, 30 k-points, spin-polarised): 12 to 13 s each on 16 vCPUs (AMD EPYC).", "Our DFT code, r²SCAN+rVV10 single point (19 atoms, 24 k-points): 19 s on 4 vCPUs (AMD EPYC).", "Our DFT code, r²SCAN+rVV10 relaxation, 7 runs (19 atoms): from 6 s (32 k-points, 2 steps) to 56 s (30 k-points, 24 steps) on 16 vCPUs (AMD EPYC), summing to 3.0 min.", "Our DFT code, r²SCAN+rVV10 single point with band energies, 3 runs (19 atoms, 32 k-points): from 11 s (bands at 29 k-points) to 27 s (bands at 140 k-points) on 16 vCPUs (AMD EPYC), summing to 49 s.", "Our DFT code, r²SCAN+rVV10+SOC single point with band energies (19 atoms, 24 k-points, bands at 12 k-points): 30 s on 16 vCPUs (AMD EPYC).", "Together these used 78 vCPU-minutes."]}}